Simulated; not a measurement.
{"series": "the step X–H + HCl → X–Cl + H₂ (X is the site's own atom), at the dangling bonds in a stack of Si₄O₅N₂ on Si(001)", "what_changes": "the site", "about": "These values are gathered from the members' own records, and the series may have further members that aren't given here. A pair of members is compared in the methods that have both. The methods disagree on it if two put it in opposite orders, each by more than any stated margin, and it's otherwise too close to tell if one is within that margin. Signs are counted likewise. A percentage is null where the mean size is within the margin. Agreement between methods doesn't show that they're right.", "quantities": [{"quantity": "the barrier from the start, in eV", "methods_and_checks": ["Plane-wave PAW DFT, with waves that fade out about a cutoff of 510 eV and end at 561, the one k-point (¼, ¼, ¼) and 0.01 eV of Gaussian smearing. A learned potential proposed each route, and r²SCAN and HSE06 each relaxed its ends and its elastic band, unless a member's note says otherwise. The other hybrids are single points on HSE06's path, and the other functionals on r²SCAN's. Each member has its own lowest route, so the partner atoms can differ, as well as what the series changes. A route has a start and an end. Each is this route's own local minimum, with the reactants or the products side by side, and their lowest form can lie well under it. A site alone was relaxed once from the clean stack's structure, with no search for lower forms. Against 10 measured activation energies of H₂'s reaction with dangling bonds and of the H's loss, with zero-point terms, HSE06 was 0.35 eV off on average (16% of their size). That missed our marks, but beat predicting no change between like cases. The others' mean misses were: HISS 0.36 eV (17%), r²SCAN 0.39 eV (18%). At the Si and Ge of a channel, its barriers counted from H₂ in the gas were on average 0.33 eV too low (21%), and its energies to free an H atom 0.48 eV too high (18%). Some of the measured barriers count from H₂ dissolved in the oxide, which could move that first error by 0.1 eV (6%) either way. Those are all in Si, SiGe, SiC or SiO₂, and no other material's, passivant's or step's energy was checked."], "members": [{"member": "a dangling bond on Si, backed by two N and one O, at H148, 4.1 Å into the amorphous Si₄O₅N₂ from interface 1, Si(001) under Si₄O₅N₂", "HSE06": 0.68, "HISS": 0.79, "r²SCAN": 0.63, "r²SCAN+rVV10": 0.64, "RPBE": 0.61}, {"member": "a dangling bond on Si, backed by two N and one O, at H150, 1.9 Å into the amorphous Si₄O₅N₂ from interface 1, Si(001) under Si₄O₅N₂", "HSE06": 1.89, "HISS": 2.04, "r²SCAN": 1.79, "r²SCAN+rVV10": 1.76, "RPBE": 1.82}], "agreement": {"margin": 0.05, "all methods": {"on_each_member's_sign": {"agree": 2, "disagree": 0}, "on_each_pair's_order": {"agree": 1, "disagree": 0}}, "HISS against HSE06": {"on_each_member's_sign": {"agree": 2, "disagree": 0}, "on_each_pair's_order": {"agree": 1, "disagree": 0}, "mean_difference": 0.13, "mean_absolute_difference_as_percent_of_the_mean_size": 10.1, "mean_absolute_difference_in_changes_between_members_as_percent_of_their_mean_size": 3.3}, "r²SCAN against HSE06": {"on_each_member's_sign": {"agree": 2, "disagree": 0}, "on_each_pair's_order": {"agree": 1, "disagree": 0}, "mean_difference": -0.075, "mean_absolute_difference_as_percent_of_the_mean_size": 5.8, "mean_absolute_difference_in_changes_between_members_as_percent_of_their_mean_size": 4.1}, "r²SCAN+rVV10 against HSE06": {"on_each_member's_sign": {"agree": 2, "disagree": 0}, "on_each_pair's_order": {"agree": 1, "disagree": 0}, "mean_difference": -0.085, "mean_absolute_difference_as_percent_of_the_mean_size": 6.6, "mean_absolute_difference_in_changes_between_members_as_percent_of_their_mean_size": 7.4}, "RPBE against HSE06": {"on_each_member's_sign": {"agree": 2, "disagree": 0}, "on_each_pair's_order": {"agree": 1, "disagree": 0}, "mean_difference": -0.07, "mean_absolute_difference_as_percent_of_the_mean_size": 5.4, "mean_absolute_difference_in_changes_between_members_as_percent_of_their_mean_size": 0.0}}}, {"quantity": "the reverse barrier, in eV", "methods_and_checks": ["Plane-wave PAW DFT, with waves that fade out about a cutoff of 510 eV and end at 561, the one k-point (¼, ¼, ¼) and 0.01 eV of Gaussian smearing. A learned potential proposed each route, and r²SCAN and HSE06 each relaxed its ends and its elastic band, unless a member's note says otherwise. The other hybrids are single points on HSE06's path, and the other functionals on r²SCAN's. Each member has its own lowest route, so the partner atoms can differ, as well as what the series changes. A route has a start and an end. Each is this route's own local minimum, with the reactants or the products side by side, and their lowest form can lie well under it. A site alone was relaxed once from the clean stack's structure, with no search for lower forms. Against 10 measured activation energies of H₂'s reaction with dangling bonds and of the H's loss, with zero-point terms, HSE06 was 0.35 eV off on average (16% of their size). That missed our marks, but beat predicting no change between like cases. The others' mean misses were: HISS 0.36 eV (17%), r²SCAN 0.39 eV (18%). At the Si and Ge of a channel, its barriers counted from H₂ in the gas were on average 0.33 eV too low (21%), and its energies to free an H atom 0.48 eV too high (18%). Some of the measured barriers count from H₂ dissolved in the oxide, which could move that first error by 0.1 eV (6%) either way. Those are all in Si, SiGe, SiC or SiO₂, and no other material's, passivant's or step's energy was checked."], "members": [{"member": "a dangling bond on Si, backed by two N and one O, at H148, 4.1 Å into the amorphous Si₄O₅N₂ from interface 1, Si(001) under Si₄O₅N₂", "HSE06": 0.65, "HISS": 0.68, "r²SCAN": 0.64, "r²SCAN+rVV10": 0.64, "RPBE": 0.82}, {"member": "a dangling bond on Si, backed by two N and one O, at H150, 1.9 Å into the amorphous Si₄O₅N₂ from interface 1, Si(001) under Si₄O₅N₂", "HSE06": 2.14, "HISS": 2.27, "r²SCAN": 2.08, "r²SCAN+rVV10": 2.06, "RPBE": 2.1}], "agreement": {"margin": 0.05, "all methods": {"on_each_member's_sign": {"agree": 2, "disagree": 0}, "on_each_pair's_order": {"agree": 1, "disagree": 0}}, "HISS against HSE06": {"on_each_member's_sign": {"agree": 2, "disagree": 0}, "on_each_pair's_order": {"agree": 1, "disagree": 0}, "mean_difference": 0.08, "mean_absolute_difference_as_percent_of_the_mean_size": 5.7, "mean_absolute_difference_in_changes_between_members_as_percent_of_their_mean_size": 6.7}, "r²SCAN against HSE06": {"on_each_member's_sign": {"agree": 2, "disagree": 0}, "on_each_pair's_order": {"agree": 1, "disagree": 0}, "mean_difference": -0.035, "mean_absolute_difference_as_percent_of_the_mean_size": 2.5, "mean_absolute_difference_in_changes_between_members_as_percent_of_their_mean_size": 3.4}, "r²SCAN+rVV10 against HSE06": {"on_each_member's_sign": {"agree": 2, "disagree": 0}, "on_each_pair's_order": {"agree": 1, "disagree": 0}, "mean_difference": -0.045, "mean_absolute_difference_as_percent_of_the_mean_size": 3.2, "mean_absolute_difference_in_changes_between_members_as_percent_of_their_mean_size": 4.7}, "RPBE against HSE06": {"on_each_member's_sign": {"agree": 2, "disagree": 0}, "on_each_pair's_order": {"agree": 1, "disagree": 0}, "mean_difference": 0.065, "mean_absolute_difference_as_percent_of_the_mean_size": 7.5, "mean_absolute_difference_in_changes_between_members_as_percent_of_their_mean_size": 14.1}}}, {"quantity": "the reaction energy, in eV", "methods_and_checks": ["Plane-wave PAW DFT, with waves that fade out about a cutoff of 510 eV and end at 561, the one k-point (¼, ¼, ¼) and 0.01 eV of Gaussian smearing. A learned potential proposed each route, and r²SCAN and HSE06 each relaxed its ends and its elastic band, unless a member's note says otherwise. The other hybrids are single points on HSE06's path, and the other functionals on r²SCAN's. Each member has its own lowest route, so the partner atoms can differ, as well as what the series changes. A route has a start and an end. Each is this route's own local minimum, with the reactants or the products side by side, and their lowest form can lie well under it. A site alone was relaxed once from the clean stack's structure, with no search for lower forms. Against 10 measured activation energies of H₂'s reaction with dangling bonds and of the H's loss, with zero-point terms, HSE06 was 0.35 eV off on average (16% of their size). That missed our marks, but beat predicting no change between like cases. The others' mean misses were: HISS 0.36 eV (17%), r²SCAN 0.39 eV (18%). At the Si and Ge of a channel, its barriers counted from H₂ in the gas were on average 0.33 eV too low (21%), and its energies to free an H atom 0.48 eV too high (18%). Some of the measured barriers count from H₂ dissolved in the oxide, which could move that first error by 0.1 eV (6%) either way. Those are all in Si, SiGe, SiC or SiO₂, and no other material's, passivant's or step's energy was checked."], "members": [{"member": "a dangling bond on Si, backed by two N and one O, at H148, 4.1 Å into the amorphous Si₄O₅N₂ from interface 1, Si(001) under Si₄O₅N₂", "HSE06": 0.02, "HISS": 0.11, "r²SCAN": -0.01, "r²SCAN+rVV10": -0.01, "RPBE": -0.21}, {"member": "a dangling bond on Si, backed by two N and one O, at H150, 1.9 Å into the amorphous Si₄O₅N₂ from interface 1, Si(001) under Si₄O₅N₂", "HSE06": -0.25, "HISS": -0.24, "r²SCAN": -0.29, "r²SCAN+rVV10": -0.3, "RPBE": -0.28}], "agreement": {"margin": 0.05, "all methods": {"on_each_member's_sign": {"agree": 1, "disagree": 1}, "on_each_pair's_order": {"agree": 1, "disagree": 0}}, "HISS against HSE06": {"on_each_member's_sign": {"agree": 1, "disagree": 0, "too_close_to_tell": 1}, "on_each_pair's_order": {"agree": 1, "disagree": 0}, "mean_difference": 0.05, "mean_absolute_difference_as_percent_of_the_mean_size": 37.0, "mean_absolute_difference_in_changes_between_members_as_percent_of_their_mean_size": 29.6}, "r²SCAN against HSE06": {"on_each_member's_sign": {"agree": 1, "disagree": 0, "too_close_to_tell": 1}, "on_each_pair's_order": {"agree": 1, "disagree": 0}, "mean_difference": -0.035, "mean_absolute_difference_as_percent_of_the_mean_size": 25.9, "mean_absolute_difference_in_changes_between_members_as_percent_of_their_mean_size": 3.7}, "r²SCAN+rVV10 against HSE06": {"on_each_member's_sign": {"agree": 1, "disagree": 0, "too_close_to_tell": 1}, "on_each_pair's_order": {"agree": 1, "disagree": 0}, "mean_difference": -0.04, "mean_absolute_difference_as_percent_of_the_mean_size": 29.6, "mean_absolute_difference_in_changes_between_members_as_percent_of_their_mean_size": 7.4}, "RPBE against HSE06": {"on_each_member's_sign": {"agree": 1, "disagree": 0, "too_close_to_tell": 1}, "on_each_pair's_order": {"agree": 1, "disagree": 0}, "mean_difference": -0.13, "mean_absolute_difference_as_percent_of_the_mean_size": 96.3, "mean_absolute_difference_in_changes_between_members_as_percent_of_their_mean_size": 74.1}}}, {"quantity": "the top's height over the separated reactants, with the site neutral, any molecule in the gas and any carrier at the band edge of Si, in eV", "methods_and_checks": ["Plane-wave PAW DFT, with waves that fade out about a cutoff of 510 eV and end at 561, the one k-point (¼, ¼, ¼) and 0.01 eV of Gaussian smearing. A learned potential proposed each route, and r²SCAN and HSE06 each relaxed its ends and its elastic band, unless a member's note says otherwise. The other hybrids are single points on HSE06's path, and the other functionals on r²SCAN's. Each member has its own lowest route, so the partner atoms can differ, as well as what the series changes. A route has a start and an end. Each is this route's own local minimum, with the reactants or the products side by side, and their lowest form can lie well under it. A site alone was relaxed once from the clean stack's structure, with no search for lower forms. Against 10 measured activation energies of H₂'s reaction with dangling bonds and of the H's loss, with zero-point terms, HSE06 was 0.35 eV off on average (16% of their size). That missed our marks, but beat predicting no change between like cases. The others' mean misses were: HISS 0.36 eV (17%), r²SCAN 0.39 eV (18%). At the Si and Ge of a channel, its barriers counted from H₂ in the gas were on average 0.33 eV too low (21%), and its energies to free an H atom 0.48 eV too high (18%). Some of the measured barriers count from H₂ dissolved in the oxide, which could move that first error by 0.1 eV (6%) either way. Those are all in Si, SiGe, SiC or SiO₂, and no other material's, passivant's or step's energy was checked."], "members": [{"member": "a dangling bond on Si, backed by two N and one O, at H148, 4.1 Å into the amorphous Si₄O₅N₂ from interface 1, Si(001) under Si₄O₅N₂", "HSE06": 1.37, "HISS": 1.38, "r²SCAN": 1.04, "r²SCAN+rVV10": 0.74, "RPBE": 1.92}, {"member": "a dangling bond on Si, backed by two N and one O, at H150, 1.9 Å into the amorphous Si₄O₅N₂ from interface 1, Si(001) under Si₄O₅N₂", "HSE06": 1.93, "HISS": 2.02, "r²SCAN": 1.64, "r²SCAN+rVV10": 1.34, "RPBE": 2.19}], "agreement": {"margin": 0.05, "all methods": {"on_each_member's_sign": {"agree": 2, "disagree": 0}, "on_each_pair's_order": {"agree": 1, "disagree": 0}}, "HISS against HSE06": {"on_each_member's_sign": {"agree": 2, "disagree": 0}, "on_each_pair's_order": {"agree": 1, "disagree": 0}, "mean_difference": 0.05, "mean_absolute_difference_as_percent_of_the_mean_size": 3.0, "mean_absolute_difference_in_changes_between_members_as_percent_of_their_mean_size": 14.3}, "r²SCAN against HSE06": {"on_each_member's_sign": {"agree": 2, "disagree": 0}, "on_each_pair's_order": {"agree": 1, "disagree": 0}, "mean_difference": -0.31, "mean_absolute_difference_as_percent_of_the_mean_size": 18.8, "mean_absolute_difference_in_changes_between_members_as_percent_of_their_mean_size": 7.1}, "r²SCAN+rVV10 against HSE06": {"on_each_member's_sign": {"agree": 2, "disagree": 0}, "on_each_pair's_order": {"agree": 1, "disagree": 0}, "mean_difference": -0.61, "mean_absolute_difference_as_percent_of_the_mean_size": 37.0, "mean_absolute_difference_in_changes_between_members_as_percent_of_their_mean_size": 7.1}, "RPBE against HSE06": {"on_each_member's_sign": {"agree": 2, "disagree": 0}, "on_each_pair's_order": {"agree": 1, "disagree": 0}, "mean_difference": 0.405, "mean_absolute_difference_as_percent_of_the_mean_size": 24.5, "mean_absolute_difference_in_changes_between_members_as_percent_of_their_mean_size": 51.8}}}, {"quantity": "the reaction energy between the separated reactants and products, in eV", "methods_and_checks": ["Plane-wave PAW DFT, with waves that fade out about a cutoff of 510 eV and end at 561, the one k-point (¼, ¼, ¼) and 0.01 eV of Gaussian smearing. A learned potential proposed each route, and r²SCAN and HSE06 each relaxed its ends and its elastic band, unless a member's note says otherwise. The other hybrids are single points on HSE06's path, and the other functionals on r²SCAN's. Each member has its own lowest route, so the partner atoms can differ, as well as what the series changes. A route has a start and an end. Each is this route's own local minimum, with the reactants or the products side by side, and their lowest form can lie well under it. A site alone was relaxed once from the clean stack's structure, with no search for lower forms. Against 10 measured activation energies of H₂'s reaction with dangling bonds and of the H's loss, with zero-point terms, HSE06 was 0.35 eV off on average (16% of their size). That missed our marks, but beat predicting no change between like cases. The others' mean misses were: HISS 0.36 eV (17%), r²SCAN 0.39 eV (18%). At the Si and Ge of a channel, its barriers counted from H₂ in the gas were on average 0.33 eV too low (21%), and its energies to free an H atom 0.48 eV too high (18%). Some of the measured barriers count from H₂ dissolved in the oxide, which could move that first error by 0.1 eV (6%) either way. Those are all in Si, SiGe, SiC or SiO₂, and no other material's, passivant's or step's energy was checked."], "members": [{"member": "a dangling bond on Si, backed by two N and one O, at H148, 4.1 Å into the amorphous Si₄O₅N₂ from interface 1, Si(001) under Si₄O₅N₂", "HSE06": 0.62, "HISS": 0.54, "r²SCAN": 0.41, "r²SCAN+rVV10": 0.2, "RPBE": 1.01}, {"member": "a dangling bond on Si, backed by two N and one O, at H150, 1.9 Å into the amorphous Si₄O₅N₂ from interface 1, Si(001) under Si₄O₅N₂", "HSE06": -0.24, "HISS": -0.27, "r²SCAN": -0.43, "r²SCAN+rVV10": -0.62, "RPBE": -0.08}], "agreement": {"margin": 0.05, "all methods": {"on_each_member's_sign": {"agree": 2, "disagree": 0}, "on_each_pair's_order": {"agree": 1, "disagree": 0}}, "HISS against HSE06": {"on_each_member's_sign": {"agree": 2, "disagree": 0}, "on_each_pair's_order": {"agree": 1, "disagree": 0}, "mean_difference": -0.055, "mean_absolute_difference_as_percent_of_the_mean_size": 12.8, "mean_absolute_difference_in_changes_between_members_as_percent_of_their_mean_size": 5.8}, "r²SCAN against HSE06": {"on_each_member's_sign": {"agree": 2, "disagree": 0}, "on_each_pair's_order": {"agree": 1, "disagree": 0}, "mean_difference": -0.2, "mean_absolute_difference_as_percent_of_the_mean_size": 46.5, "mean_absolute_difference_in_changes_between_members_as_percent_of_their_mean_size": 2.3}, "r²SCAN+rVV10 against HSE06": {"on_each_member's_sign": {"agree": 2, "disagree": 0}, "on_each_pair's_order": {"agree": 1, "disagree": 0}, "mean_difference": -0.4, "mean_absolute_difference_as_percent_of_the_mean_size": 93.0, "mean_absolute_difference_in_changes_between_members_as_percent_of_their_mean_size": 4.7}, "RPBE against HSE06": {"on_each_member's_sign": {"agree": 2, "disagree": 0}, "on_each_pair's_order": {"agree": 1, "disagree": 0}, "mean_difference": 0.275, "mean_absolute_difference_as_percent_of_the_mean_size": 64.0, "mean_absolute_difference_in_changes_between_members_as_percent_of_their_mean_size": 26.7}}}]}